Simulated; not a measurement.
{"series": "CHNCH*, on the clean faces of conductors", "what_changes": "the face", "about": "These values are gathered from the members' own records, and the series may have further members that aren't given here. A pair of members is compared in the methods that have both. The methods disagree on it if two put it in opposite orders, each by more than any stated margin, and it's otherwise too close to tell if one is within that margin. Signs are counted likewise. A percentage is null where the mean size is within the margin. Agreement between methods doesn't show that they're right.", "quantities": [{"quantity": "the energy of 2 CH4(g) + NH3(g) → CHNCH* + 4.5 H2(g), in eV", "methods_and_checks": ["Plane-wave PAW DFT. rev-vdW-DF2 made the structures and vibrations, from starts that learned potentials proposed, and r²SCAN+rVV10, optB88-vdW and RPBE are single points on those structures. optB88-vdW is close kin to rev-vdW-DF2, so their agreement shows little, and RPBE has no dispersion, so it binds large fragments too weakly. A star marks what is adsorbed. Each fragment is alone in its cell on a clean face, where a film that grows is crowded and rough. Energies are electronic, with no zero-point energy unless they say so. Against 9 binding energies of H, O and small molecules on Ru, Rh and Ir, derived from measurements, the mean absolute error was 0.33 eV (29% of the mean size) in rev-vdW-DF2, 0.49 (43%) in r²SCAN+rVV10, 0.33 (29%) in optB88-vdW and 0.29 (25%) in RPBE. In rev-vdW-DF2, all of them were too strong. RPBE's error is mostly that of NH₃ and two alkanes, which it binds too weakly or not at all. In rev-vdW-DF2, 7 differences between them of over 0.2 eV (0.61 on average) were 25% off, and 100% had the right sign. So rev-vdW-DF2 missed our pass mark (0.2 eV and 25%, with differences under 50% off and 85% right in sign). Trends between faces are barely tested. No measured case had a halogen, a precursor or a large ligand, or was on Mo or a compound."], "members": [{"member": "CoAl(110)", "rev-vdW-DF2": 3.1, "r²SCAN+rVV10": 3.39, "optB88-vdW": 3.11, "RPBE": 4.3}, {"member": "CoSi₂(111)", "rev-vdW-DF2": 3.39, "r²SCAN+rVV10": 3.69, "optB88-vdW": 3.34, "RPBE": 4.26}, {"member": "Ir(111)", "rev-vdW-DF2": 2.86, "r²SCAN+rVV10": 3.15, "optB88-vdW": 2.85, "RPBE": 3.88}, {"member": "IrAl(110)", "rev-vdW-DF2": 2.98, "r²SCAN+rVV10": 3.29, "optB88-vdW": 2.98, "RPBE": 3.81}, {"member": "Pt(111)", "rev-vdW-DF2": 2.95, "r²SCAN+rVV10": 3.17, "optB88-vdW": 2.93, "RPBE": 3.98}, {"member": "tetragonal MoSi₂(112)", "note": "It moves distant atoms of the slab by up to 0.46 Å, so its energy may include a change of the face itself.", "rev-vdW-DF2": 3.29, "r²SCAN+rVV10": 3.62, "optB88-vdW": 3.24, "RPBE": 4.35}], "agreement": {"margin": 0.05, "all methods but RPBE": {"on_each_member's_sign": {"agree": 6, "disagree": 0}, "on_each_pair's_order": {"agree": 13, "disagree": 0, "too_close_to_tell": 2}}, "all methods": {"on_each_member's_sign": {"agree": 6, "disagree": 0}, "on_each_pair's_order": {"agree": 9, "disagree": 3, "too_close_to_tell": 3}}, "r²SCAN+rVV10 against rev-vdW-DF2": {"on_each_member's_sign": {"agree": 6, "disagree": 0}, "on_each_pair's_order": {"agree": 13, "disagree": 0, "too_close_to_tell": 2}, "mean_difference": 0.29, "mean_absolute_difference_as_percent_of_the_mean_size": 9.4, "mean_absolute_difference_in_changes_between_members_as_percent_of_their_mean_size": 16.4}, "optB88-vdW against rev-vdW-DF2": {"on_each_member's_sign": {"agree": 6, "disagree": 0}, "on_each_pair's_order": {"agree": 14, "disagree": 0, "too_close_to_tell": 1}, "mean_difference": -0.02, "mean_absolute_difference_as_percent_of_the_mean_size": 0.8, "mean_absolute_difference_in_changes_between_members_as_percent_of_their_mean_size": 12.1}, "RPBE against rev-vdW-DF2": {"on_each_member's_sign": {"agree": 6, "disagree": 0}, "on_each_pair's_order": {"agree": 10, "disagree": 2, "too_close_to_tell": 3}, "mean_difference": 1.0, "mean_absolute_difference_as_percent_of_the_mean_size": 32.4, "mean_absolute_difference_in_changes_between_members_as_percent_of_their_mean_size": 64.1}}}]}